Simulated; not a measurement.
{"formula": "Ti2CrAg", "space_group": "P4/mmm", "property": "relaxed structure and formation energy", "method": {"name": "r²SCAN", "program": "dft", "known_error": "On magnetic metals in our tests, it missed measured formation enthalpies by 0.08 eV per atom and volumes by 2% on average. Its competing phases and elements may have used any of our builds. Put on one zero, their energies agreed within 0.13 meV per atom in nine of ten, but about one magnetic run in fifty ended in another state."}, "notes": ["A learned potential took the relaxation's first steps, and DFT finished it. No distortion of lower symmetry was looked for, except any that an order of spins or orbitals brings, so the crystal may be unstable against one.", "The hull is built from a list of measured and predicted phases of these elements, in the same method. Most of those were relaxed by a learned potential and then loosely by DFT, which in a few left the potential's cell as it was.", "In our tests the cohesive energies of 22 transition metals missed by 0.4 eV per atom on average, and a compound carries its elements' errors in proportion.", "The states at the Fermi level are averaged over about 0.1 eV.", "The formation energy is relative to ω-Ti (lower in r²SCAN than its usual form), antiferromagnetic bcc Cr and fcc Ag.", "Our list of phases has no other structure of this formula, so none was compared.", "r²SCAN puts the magnetic metals Cr, Fe and Co too low in energy beside many of their compounds, so one that has been made can seem unstable, most of all where that element is among its competing phases. In our tests, the formation energies of CoSb, Co₂P, Zr₂Co, HfCo₂, FeGe, FeSi and Cr₃Si lay about 0.1 to 0.2 eV per atom above measured ones, but those of Pt's alloys with Cr or Fe (CrPt₃, FePt, FePt₃ and Fe₃Pt) lay about as far below.", "r²SCAN can give a metal moments that are too large, or that the real one lacks, and can choose the wrong order."], "structure": {"cell": {"a": 2.949, "c": 7.401}, "sites": [["Ti", "2g", 0, 0, 0.2239], ["Cr", "1c", 0.5, 0.5, 0], ["Ag", "1d", 0.5, 0.5, 0.5]], "relaxed_in": "r²SCAN", "before_relaxation": {"source": "a calculated one from the Alexandria database", "space_group": "P4/mmm", "cell": {"a": 3.029, "c": 6.876}, "sites": [["Ti", "2g", 0, 0, 0.207], ["Cr", "1c", 0.5, 0.5, 0], ["Ag", "1d", 0.5, 0.5, 0.5]]}}, "values": {"formation_energy_eV_per_atom": 0.043, "energy_above_hull_meV_per_atom": 76, "cohesive_energy_eV_per_atom": 3.89, "band_gap_eV": 0.0, "states_at_fermi_level_per_eV_per_atom": 0.62, "unenhanced_sommerfeld_coefficient_mJ_per_K2_per_mol_of_atoms": 1.47, "density_g_per_cm3": 6.6, "volume_Å3_per_atom": 16.09, "magnetic_order": "ferrimagnetic", "kind_of_order_is_decided_in_this_method": true, "net_moment_μB_per_formula_unit": 0.96, "dimensions_of_bonding": 3, "is_polar": false, "nearest_neighbours_Å": {"Ti–Cr": 2.66, "Ti–Ag": 2.92}, "neighbours": {"Ti": "4 Cr at 2.66 Å, 4 Ag at 2.92 Å and 5 Ti (4 at 2.95 and 1 at 3.31 Å)", "Cr": "8 Ti at 2.66 Å and 4 Cr at 2.95 Å [distorted cuboctahedron]", "Ag": "8 Ti at 2.92 Å and 4 Ag at 2.95 Å [cuboctahedron]"}, "shortest_distances_of_other_pairs_Å": {"Cr–Ag": 3.7}, "lowest_mixture_of_other_formulas": [{"formula": "Ti2Ag", "space_group": "I4/mmm", "share_of_atoms": 0.75, "formation_energy_eV_per_atom": -0.043, "structure_is_from": "the Materials Project"}, {"formula": "Cr", "share_of_atoms": 0.25}], "energy_above_that_mixture_meV_per_atom": 76}, "run_times": {"relaxation_and_ground_state": ["The learned potential PET-OMat, first guess at the structure, which DFT may not use (4 atoms): 8 s on 4 vCPUs (AMD EPYC).", "r²SCAN single point, 18 runs (spin-polarised): from 15 s (4 atoms, 768 k-points, light settings) to 6.8 min (8 atoms, 384 k-points, light settings) on 4 vCPUs (Intel Xeon), summing to 20 min.", "r²SCAN single point (16 atoms, 250 k-points, spin-polarised, light settings): 30 s on 16 vCPUs (AMD EPYC).", "r²SCAN relaxation, 4 runs (4 atoms): from 14 s (576 k-points, 7 steps) to 36 s (576 k-points, spin-polarised, 7 steps) on 4 vCPUs (Intel Xeon), summing to 93 s.", "r²SCAN relaxation, 8 runs (spin-polarised): from 14 s (4 atoms, 3,388 k-points, 6 steps) to 61 s (16 atoms, 144 k-points, 5 steps) on 16 vCPUs, summing to 4.4 min.", "r²SCAN single point, 13 runs: from 8 s (4 atoms, 648 k-points, light settings) to 50 s (8 atoms, 288 k-points, spin-polarised, light settings) on 4 vCPUs (Intel Xeon), summing to 4.5 min.", "r²SCAN single point, 2 runs (spin-polarised): 16 s (16 atoms, 192 k-points, light settings) and 26 s (8 atoms, 1,734 k-points) on 16 vCPUs.", "r²SCAN single point with band energies (4 atoms, 3,072 k-points, bands at 288 k-points, spin-polarised): 7 s on 16 vCPUs (AMD EPYC).", "Together these used 3.3 vCPU-hours."]}}